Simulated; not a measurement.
{"formula": "Sr5CaAl2O8F2", "space_group": "Fmm2", "property": "point defect", "of": {"defect": "Ca on Sr's site", "site": ["Sr", "8d", 0.1678, 0, 0.3359]}, "method": {"name": "HSE06 supercell at one k-point, with the atoms held where r²SCAN left them after a search in PBEsol, and corrected for its size", "program": "VASP 6.6.1, with our DFT code for the band gap and the permittivities, and pydefect 0.10.1 for the correction"}, "notes": ["An electron that might trap itself beside it wasn't sought.", "The remaining notes are on the crystal's structure and ground state.", "The gap in r²SCAN is typically 20 to 30% too narrow, by our tests."], "caution": "Some of these results are doubtful; see the notes after them.", "values": {"stable_charges": null, "transition_levels": null}, "structure": {"cell": {"a": 9.514, "b": 11.077, "c": 9.41}, "sites": [["Sr", "4a", 0, 0, 0], ["Sr", "8b", 0.25, 0.25, 0.0903], ["Sr", "8d", 0.1678, 0, 0.3359], ["Ca", "4a", 0, 0, 0.6623], ["Al", "8c", 0, 0.2497, 0.3366], ["O", "8c", 0, 0.1471, 0.4831], ["O", "8c", 0, 0.1466, 0.1934], ["O", "16e", 0.1418, 0.1473, 0.8327], ["F", "8d", 0.2441, 0, 0.5872]], "relaxed_in": "r²SCAN", "starting_structure": "a calculated one from the Materials Project"}, "ground_state": {"method": "r²SCAN", "program": "our DFT code", "energy_above_hull_meV_per_atom": 9, "magnetic_order": "none"}, "notes_on_the_results": {"notes": ["Charges from +2 to −2 were calculated, in a supercell of 72 atoms whose images lie 9.5 Å apart. There, at one mean-value k-point, away from Γ, VASP relaxed 19 defect structures with PBEsol, and then, with r²SCAN, the best at each charge that the defect held. A relaxation stops, often at its first step in the second functional, once it is predicted to gain under 4 meV more in the first or 8 meV in the second, and that gain is counted. One that runs out of steps may have up to 50 meV left. The size correction (after Kumagai and Oba) uses a static permittivity of 16.1 to 17.1 by axis. Of three sites it is on the one that is lowest at a charge of 0, by 0.06 and 0.72 eV in PBEsol. Its other charges were started only there, and on another site its levels may differ.", "VASP then ran HSE06 on two of the defect's structures and on the perfect cell, with the atoms held. Those are the states that were stable in r²SCAN or might become so, and the hybrid hasn't tested any other charge. The valence-band top is the perfect cell's highest level, moved by r²SCAN's step from its k-point to the true top, and the gap of 6.0 eV is HSE06's by our DFT code.", "Its levels in HSE06 aren't settled, since the study in r²SCAN, with self-interaction taken out, traps a hole on it, and the hybrid binds it less than that study does, and by under 0.6 eV if at all, on a structure from that study.", "Counting from the valence-band top, the study from r²SCAN's energies, in the same gap, has (+1/0) at 0.84 eV. That study's energy at a charge of +1 isn't plain r²SCAN's, whose self-interaction tends to spread a carrier. The trapped hole's energy is taken from its orbital, as calculated in the same structure without that carrier. Not all of that study's levels are settled.", "These further numbers aren't settled. By HSE06's own states, at +1 and 0, (+1/0) lies 0.28 eV above the valence-band top."], "on_the_method": {"known_error": "This sort of defect wasn't checked systematically, but donors' levels deeper than 0.1 eV were 0.3 eV from measured ones on average, and anion vacancies' 0.5 eV."}}, "run_times": {"this_property": ["Our DFT code, r²SCAN single point (18 atoms, 36 k-points): 14 s on 4 vCPUs (Intel Xeon).", "Our DFT code, HSE06 single point with band energies (18 atoms, 3×3×3 k-mesh, bands at 2 k-points): 69 s on 16 vCPUs (Intel Xeon).", "Our DFT code, r²SCAN single point with band energies (18 atoms, 75 k-points, bands at 4 k-points): 16 s on 4 vCPUs (Intel Xeon).", "Our DFT code, r²SCAN DFPT Γ-point phonons, permittivity and Born charges with their ground state (18 atoms, 36 k-points, further k-points of its own for the field's response): 35 s on 16 vCPUs (AMD EPYC).", "pydefect, finite-size charge corrections, 23 runs: 2 to 6 s each on 4 vCPUs (AMD EPYC), summing to 68 s.", "Its runs, timed or not, include those on the perfect crystal, and the semilocal search for the defect's structures."]}}